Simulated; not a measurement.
{"material": "amorphous Ga₀.₉Zr₀.₁O₁.₅₅ on GaN", "family": "amorphous insulators on GaN and silicon carbide", "design": {"channel": "GaN", "host": "Ga", "guest": "Zr", "share": 0.1, "nitrogen": 0}, "what": "one periodic stack of amorphous Ga₀.₉Zr₀.₁O₁.₅₅ and GaN(0001), with two interfaces", "formula": "Ga164Zr5H18N120O85", "method": "Quenched from the melt with the learned potential PET-MAD, and partly relaxed in r²SCAN with the channel's inner planes held. The barriers use this stack's line-up, HSE06 edges for the channel, and dielectric-dependent PBE0 edges for the vibrating glass. The channel is two mirrored halves, whose backs are capped with hydrogen and face each other across a gap.", "check_against_measurements": {"summary": "Barriers for holes were compared with 18 photoemission values from three groups, mostly of simple oxides on GaN. A change of insulator within one group's values was 0.63 eV off, against 1.03 eV for predicting no change, but among the metal oxides alone it was hardly better than predicting no change. Barriers for electrons failed the same check (1.6 eV off, no better than no change), and oxynitrides, the interface's own dipole and the other properties are unchecked.", "properties": {"barrier for holes": {"bar": "missed, with an error in a change of 0.63 eV, where 0.5 was allowed and predicting no change gives 1.03", "least_change_taken_as_resolved": "0.65 eV"}}, "failed": {"barrier for electrons": "an error in a change of 1.63 eV, against a bar of 0.50 and 1.60 for predicting no change"}}, "known_limit": "Against 12 measured cases on GaN and SiC, ten of this method's conduction edges were within about 0.8 eV, as often high as low. MgO's was about 3 eV too low, and that of an oxide of Al and Ti 1.5 eV too high. So a change in the barrier for electrons between insulators was no better than predicting none.", "caveats": ["By our own rule, a cell is partly crystallised if its cations' strongest Bragg peak is over half a perfect crystal's. Glassy ones have 0.15 to 0.4 of it, and some lie between.", "The hybrid's gaps of these glasses can miss those of real films by about 2 eV either way. Silica's is 9.9 eV against a measured 8.9 (Afanas'ev and Stesmans, 2000), and MgO's barriers on GaN are 2.3 eV for holes and 0.1 for electrons, against a measured 1.2 and 2.8 (Supardan and colleagues, 2019)."], "against_photoemission": "This very pair wasn't compared. In the check's Ga₂O₃ on GaN, the insulator's conduction edge over the channel's valence edge is 0.38 eV below one group's measured value, and the barrier for holes is within 0.1 eV of one group's measured value. This design may miss by another amount.", "quench_ps": 13.8, "partly_crystallised": false, "strongest_bragg_peak_of_the_cations": 0.2, "barriers_ev": {"electrons": 0.455, "holes": 1.32}, "r2scan_gap_at_one_k_point_ev": 2.423, "largest_force_left_ev_angstrom": 0.133, "structure_from_learned_potential": {"lattice_angstrom": [[9.567, 5.524, 0.0], [-9.567, 5.524, 0.0], [0.0, 0.0, 45.719]], "sites_fractional": [["Ga", 0.9977, 0.494, 0.6118], ["Ga", 0.1674, 0.8309, 0.6159], ["Ga", 0.0064, 0.0001, 0.6126], ["Ga", 0.165, 0.3309, 0.6141], ["Ga", 0.3368, 0.6673, 0.6132], ["Ga", 0.3349, 0.1654, 0.6135], ["Ga", 0.5013, 0.4972, 0.6122], ["Ga", 0.6709, 0.8351, 0.6121], ["Ga", 0.4951, 0.9976, 0.6157], ["Ga", 0.6674, 0.3361, 0.6143], ["Ga", 0.8392, 0.6678, 0.6133], ["Ga", 0.8315, 0.1603, 0.6137], ["N", 0.1679, 0.6649, 0.6007], ["N", 0.3301, 0.9971, 0.5997], ["N", 0.1701, 0.168, 0.5995], ["N", 0.3326, 0.4985, 0.6], ["N", 0.5028, 0.8354, 0.5996], ["N", 0.4999, 0.331, 0.5991], ["N", 0.6701, 0.6663, 0.5997], ["N", 0.8379, 0.9985, 0.5991], ["N", 0.665, 0.1652, 0.6016], ["N", 0.8332, 0.4992, 0.5986], ["N", 0.0052, 0.8339, 0.5994], ["N", 0.9982, 0.3267, 0.5989], ["Ga", 0.1669, 0.6672, 0.5574], ["Ga", 0.3326, 0.9993, 0.5574], ["Ga", 0.1675, 0.1671, 0.557], ["Ga", 0.3327, 0.4996, 0.5571], ["Ga", 0.5003, 0.8343, 0.557], ["Ga", 0.5, 0.3326, 0.5568], ["Ga", 0.6676, 0.6666, 0.5569], ["Ga", 0.8343, 0.0001, 0.5566], ["Ga", 0.6661, 0.1664, 0.5579], ["Ga", 0.8328, 0.4997, 0.5566], ["Ga", 0.0013, 0.8334, 0.557], ["Ga", 0.9999, 0.3321, 0.5567], ["N", 0.0, 0.5, 0.5429], ["N", 0.1667, 0.8333, 0.5429], ["N", 0.0, 0.0, 0.5429], ["N", 0.1667, 0.3333, 0.5429], ["N", 0.3333, 0.6667, 0.5429], ["N", 0.3333, 0.1667, 0.5429], ["N", 0.5, 0.5, 0.5429], ["N", 0.6667, 0.8333, 0.5429], ["N", 0.5, 0.0, 0.5429], ["N", 0.6667, 0.3333, 0.5429], ["N", 0.8333, 0.6667, 0.5429], ["N", 0.8333, 0.1667, 0.5429], ["Ga", 0.0, 0.5, 0.5001], ["Ga", 0.1667, 0.8333, 0.5001], ["Ga", 0.0, 0.0, 0.5001], ["Ga", 0.1667, 0.3333, 0.5001], ["Ga", 0.3333, 0.6667, 0.5001], ["Ga", 0.3333, 0.1667, 0.5001], ["Ga", 0.5, 0.5, 0.5001], ["Ga", 0.6667, 0.8333, 0.5001], ["Ga", 0.5, 0.0, 0.5001], ["Ga", 0.6667, 0.3333, 0.5001], ["Ga", 0.8333, 0.6667, 0.5001], ["Ga", 0.8333, 0.1667, 0.5001], ["N", 0.1667, 0.6667, 0.4861], ["N", 0.3333, 1.0, 0.4861], ["N", 0.1667, 0.1667, 0.4861], ["N", 0.3333, 0.5, 0.4861], ["N", 0.5, 0.8333, 0.4861], ["N", 0.5, 0.3333, 0.4861], ["N", 0.6667, 0.6667, 0.4861], ["N", 0.8333, 1.0, 0.4861], ["N", 0.6667, 0.1667, 0.4861], ["N", 0.8333, 0.5, 0.4861], ["N", 0.0, 0.8333, 0.4861], ["N", 1.0, 0.3333, 0.4861], ["Ga", 0.1667, 0.6667, 0.4433], ["Ga", 0.3333, 1.0, 0.4433], ["Ga", 0.1667, 0.1667, 0.4433], ["Ga", 0.3333, 0.5, 0.4433], ["Ga", 0.5, 0.8333, 0.4433], ["Ga", 0.5, 0.3333, 0.4433], ["Ga", 0.6667, 0.6667, 0.4433], ["Ga", 0.8333, 1.0, 0.4433], ["Ga", 0.6667, 0.1667, 0.4433], ["Ga", 0.8333, 0.5, 0.4433], ["Ga", 0.0, 0.8333, 0.4433], ["Ga", 1.0, 0.3333, 0.4433], ["N", 0.0, 0.5, 0.4293], ["N", 0.1667, 0.8333, 0.4293], ["N", 0.0, 0.0, 0.4293], ["N", 0.1667, 0.3333, 0.4293], ["N", 0.3333, 0.6667, 0.4293], ["N", 0.3333, 0.1667, 0.4293], ["N", 0.5, 0.5, 0.4293], ["N", 0.6667, 0.8333, 0.4293], ["N", 0.5, 0.0, 0.4293], ["N", 0.6667, 0.3333, 0.4293], ["N", 0.8333, 0.6667, 0.4293], ["N", 0.8333, 0.1667, 0.4293], ["Ga", 0.0, 0.5, 0.3865], ["Ga", 0.1667, 0.8333, 0.3865], ["Ga", 0.0, 0.0, 0.3865], ["Ga", 0.1667, 0.3333, 0.3865], ["Ga", 0.3333, 0.6667, 0.3865], ["Ga", 0.3333, 0.1667, 0.3865], ["Ga", 0.5, 0.5, 0.3865], ["Ga", 0.6667, 0.8333, 0.3865], ["Ga", 0.5, 0.0, 0.3865], ["Ga", 0.6667, 0.3333, 0.3865], ["Ga", 0.8333, 0.6667, 0.3865], ["Ga", 0.8333, 0.1667, 0.3865], ["N", 0.1667, 0.6667, 0.3725], ["N", 0.3333, 1.0, 0.3725], ["N", 0.1667, 0.1667, 0.3725], ["N", 0.3333, 0.5, 0.3725], ["N", 0.5, 0.8333, 0.3725], ["N", 0.5, 0.3333, 0.3725], ["N", 0.6667, 0.6667, 0.3725], ["N", 0.8333, 1.0, 0.3725], ["N", 0.6667, 0.1667, 0.3725], ["N", 0.8333, 0.5, 0.3725], ["N", 0.0, 0.8333, 0.3725], ["N", 1.0, 0.3333, 0.3725], ["H", 0.3333, 1.0, 0.3502], ["H", 0.1667, 0.1667, 0.3502], ["H", 0.3333, 0.5, 0.3502], ["H", 0.5, 0.8333, 0.3502], ["H", 0.6667, 0.6667, 0.3502], ["H", 0.6667, 0.1667, 0.3502], ["H", 0.8333, 0.5, 0.3502], ["H", 0.0, 0.8333, 0.3502], ["H", 1.0, 0.3333, 0.3502], ["Ga", 0.9997, 0.5015, 0.9989], ["Ga", 0.1641, 0.8308, 0.9996], ["Ga", 0.9975, 0.9983, 0.0007], ["Ga", 0.1687, 0.3364, 0.0006], ["Ga", 0.3353, 0.6667, 0.0003], ["Ga", 0.3307, 0.1658, 0.0006], ["Ga", 0.5018, 0.499, 0.002], ["Ga", 0.6669, 0.8285, 0.0016], ["Ga", 0.5043, 0.999, 0.9996], ["Ga", 0.6657, 0.3287, 0.999], ["Ga", 0.8368, 0.6653, 0.0008], ["Ga", 0.8364, 0.167, 0.001], ["N", 0.1677, 0.667, 0.0138], ["N", 0.3349, 0.9987, 0.0124], ["N", 0.1641, 0.1668, 0.0146], ["N", 0.3369, 0.502, 0.0149], ["N", 0.5013, 0.8325, 0.0143], ["N", 0.499, 0.3302, 0.0141], ["N", 0.6697, 0.6639, 0.0149], ["N", 0.8312, 0.9975, 0.0145], ["N", 0.668, 0.1638, 0.0146], ["N", 0.8325, 0.4967, 0.0137], ["N", 0.9999, 0.8332, 0.0148], ["N", 0.0016, 0.3363, 0.0138], ["Ga", 0.1667, 0.6666, 0.0564], ["Ga", 0.3337, 0.9996, 0.0561], ["Ga", 0.1663, 0.1669, 0.0569], ["Ga", 0.3338, 0.5005, 0.0571], ["Ga", 0.5, 0.8334, 0.0568], ["Ga", 0.5003, 0.3327, 0.0567], ["Ga", 0.6674, 0.6663, 0.0573], ["Ga", 0.8332, 0.9999, 0.057], ["Ga", 0.6668, 0.1663, 0.0567], ["Ga", 0.8333, 0.4991, 0.0564], ["Ga", 0.0, 0.8333, 0.057], ["Ga", 0.0004, 0.3343, 0.0566], ["N", 0.0, 0.5, 0.0708], ["N", 0.1667, 0.8333, 0.0708], ["N", 0.0, 0.0, 0.0708], ["N", 0.1667, 0.3333, 0.0708], ["N", 0.3333, 0.6667, 0.0708], ["N", 0.3333, 0.1667, 0.0708], ["N", 0.5, 0.5, 0.0708], ["N", 0.6667, 0.8333, 0.0708], ["N", 0.5, 0.0, 0.0708], ["N", 0.6667, 0.3333, 0.0708], ["N", 0.8333, 0.6667, 0.0708], ["N", 0.8333, 0.1667, 0.0708], ["Ga", 0.0, 0.5, 0.1136], ["Ga", 0.1667, 0.8333, 0.1136], ["Ga", 0.0, 0.0, 0.1136], ["Ga", 0.1667, 0.3333, 0.1136], ["Ga", 0.3333, 0.6667, 0.1136], ["Ga", 0.3333, 0.1667, 0.1136], ["Ga", 0.5, 0.5, 0.1136], ["Ga", 0.6667, 0.8333, 0.1136], ["Ga", 0.5, 0.0, 0.1136], ["Ga", 0.6667, 0.3333, 0.1136], ["Ga", 0.8333, 0.6667, 0.1136], ["Ga", 0.8333, 0.1667, 0.1136], ["N", 0.1667, 0.6667, 0.1276], ["N", 0.3333, 1.0, 0.1276], ["N", 0.1667, 0.1667, 0.1276], ["N", 0.3333, 0.5, 0.1276], ["N", 0.5, 0.8333, 0.1276], ["N", 0.5, 0.3333, 0.1276], ["N", 0.6667, 0.6667, 0.1276], ["N", 0.8333, 1.0, 0.1276], ["N", 0.6667, 0.1667, 0.1276], ["N", 0.8333, 0.5, 0.1276], ["N", 0.0, 0.8333, 0.1276], ["N", 1.0, 0.3333, 0.1276], ["Ga", 0.1667, 0.6667, 0.1704], ["Ga", 0.3333, 1.0, 0.1704], ["Ga", 0.1667, 0.1667, 0.1704], ["Ga", 0.3333, 0.5, 0.1704], ["Ga", 0.5, 0.8333, 0.1704], ["Ga", 0.5, 0.3333, 0.1704], ["Ga", 0.6667, 0.6667, 0.1704], ["Ga", 0.8333, 1.0, 0.1704], ["Ga", 0.6667, 0.1667, 0.1704], ["Ga", 0.8333, 0.5, 0.1704], ["Ga", 0.0, 0.8333, 0.1704], ["Ga", 1.0, 0.3333, 0.1704], ["N", 0.0, 0.5, 0.1844], ["N", 0.1667, 0.8333, 0.1844], ["N", 0.0, 0.0, 0.1844], ["N", 0.1667, 0.3333, 0.1844], ["N", 0.3333, 0.6667, 0.1844], ["N", 0.3333, 0.1667, 0.1844], ["N", 0.5, 0.5, 0.1844], ["N", 0.6667, 0.8333, 0.1844], ["N", 0.5, 0.0, 0.1844], ["N", 0.6667, 0.3333, 0.1844], ["N", 0.8333, 0.6667, 0.1844], ["N", 0.8333, 0.1667, 0.1844], ["Ga", 0.0, 0.5, 0.2272], ["Ga", 0.1667, 0.8333, 0.2272], ["Ga", 0.0, 0.0, 0.2272], ["Ga", 0.1667, 0.3333, 0.2272], ["Ga", 0.3333, 0.6667, 0.2272], ["Ga", 0.3333, 0.1667, 0.2272], ["Ga", 0.5, 0.5, 0.2272], ["Ga", 0.6667, 0.8333, 0.2272], ["Ga", 0.5, 0.0, 0.2272], ["Ga", 0.6667, 0.3333, 0.2272], ["Ga", 0.8333, 0.6667, 0.2272], ["Ga", 0.8333, 0.1667, 0.2272], ["N", 0.1667, 0.6667, 0.2412], ["N", 0.3333, 1.0, 0.2412], ["N", 0.1667, 0.1667, 0.2412], ["N", 0.3333, 0.5, 0.2412], ["N", 0.5, 0.8333, 0.2412], ["N", 0.5, 0.3333, 0.2412], ["N", 0.6667, 0.6667, 0.2412], ["N", 0.8333, 1.0, 0.2412], ["N", 0.6667, 0.1667, 0.2412], ["N", 0.8333, 0.5, 0.2412], ["N", 0.0, 0.8333, 0.2412], ["N", 1.0, 0.3333, 0.2412], ["H", 0.3333, 1.0, 0.2635], ["H", 0.1667, 0.1667, 0.2635], ["H", 0.3333, 0.5, 0.2635], ["H", 0.5, 0.8333, 0.2635], ["H", 0.6667, 0.6667, 0.2635], ["H", 0.6667, 0.1667, 0.2635], ["H", 0.8333, 0.5, 0.2635], ["H", 0.0, 0.8333, 0.2635], ["H", 1.0, 0.3333, 0.2635], ["Ga", 0.377, 0.6426, 0.7281], ["Ga", 0.4568, 0.491, 0.8228], ["Ga", 0.7255, 0.5403, 0.8798], ["O", 0.087, 0.373, 0.8547], ["O", 0.7978, 0.6482, 0.7532], ["O", 0.3842, 0.1248, 0.7581], ["O", 0.4176, 0.7664, 0.7593], ["O", 0.2478, 0.2397, 0.8615], ["O", 0.5713, 0.4579, 0.8558], ["O", 0.2945, 0.1647, 0.9605], ["O", 0.6409, 0.6277, 0.9045], ["O", 0.503, 0.5097, 0.6525], ["O", 0.5826, 0.0663, 0.7506], ["Ga", 0.3764, 0.1595, 0.7993], ["Ga", 0.3851, 0.0632, 0.6814], ["Ga", 0.5187, 0.8263, 0.9426], ["Ga", 0.1295, 0.2934, 0.8863], ["O", 0.2821, 0.4433, 0.9079], ["O", 0.004, 0.9071, 0.7496], ["O", 0.9913, 0.1513, 0.698], ["Ga", 0.7059, 0.0786, 0.779], ["O", 0.6834, 0.531, 0.6975], ["Ga", 0.3925, 0.9216, 0.7489], ["Zr", 0.3533, 0.3479, 0.9366], ["Ga", 0.861, 0.3696, 0.896], ["O", 0.6495, 0.2941, 0.9605], ["O", 0.7115, 0.1904, 0.9046], ["O", 0.4561, 0.3526, 0.7996], ["Ga", 0.157, 0.4334, 0.7788], ["O", 0.3887, 0.9637, 0.8049], ["O", 0.3469, 0.6815, 0.9597], ["O", 0.5144, 0.4962, 0.9606], ["O", 0.0454, 0.7358, 0.8016], ["O", 0.4479, 0.9757, 0.6544], ["Ga", 0.2106, 0.8412, 0.8193], ["Ga", 0.3042, 0.788, 0.6764], ["Ga", 0.7986, 0.9384, 0.8346], ["O", 0.0188, 0.9978, 0.654], ["O", 0.0187, 0.572, 0.7573], ["O", 0.9819, 0.3846, 0.801], ["O", 0.1724, 0.904, 0.8568], ["Ga", 0.6809, 0.1652, 0.944], ["O", 0.1965, 0.3771, 0.9614], ["O", 0.4478, 0.7654, 0.905], ["O", 0.1884, 0.0537, 0.8053], ["O", 0.8762, 0.0844, 0.7661], ["Ga", 0.233, 0.5451, 0.8432], ["O", 0.8316, 0.3874, 0.8579], ["O", 0.6798, 0.8368, 0.6531], ["O", 0.1371, 0.3053, 0.6545], ["O", 0.8436, 0.1706, 0.9604], ["Ga", 0.004, 0.732, 0.7487], ["Ga", 0.0102, 0.1819, 0.7376], ["O", 0.3801, 0.9183, 0.7066], ["O", 0.7194, 0.3523, 0.7597], ["O", 0.9916, 0.8193, 0.9127], ["O", 0.9877, 0.6816, 0.7061], ["O", 0.8546, 0.8498, 0.807], ["O", 0.537, 0.9896, 0.9588], ["O", 0.2036, 0.8633, 0.7519], ["O", 0.5251, 0.3989, 0.7434], ["O", 0.7019, 0.1813, 0.8111], ["Ga", 0.5177, 0.3802, 0.6799], ["O", 0.3209, 0.4913, 0.752], ["O", 0.9665, 0.4512, 0.6505], ["O", 0.8541, 0.6829, 0.8561], ["O", 0.6648, 0.3739, 0.6536], ["O", 0.5281, 0.6664, 0.7065], ["Zr", 0.1755, 0.5234, 0.9334], ["Ga", 0.6762, 0.65, 0.944], ["Ga", 0.155, 0.0718, 0.8425], ["Zr", 0.1541, 0.9938, 0.9346], ["O", 0.8561, 0.8431, 0.6969], ["O", 0.9116, 0.3813, 0.7005], ["Ga", 0.3452, 0.3496, 0.7374], ["O", 0.8352, 0.1314, 0.6543], ["Ga", 0.1939, 0.0264, 0.7421], ["O", 0.5192, 0.2236, 0.7002], ["O", 0.8896, 0.6791, 0.6522], ["O", 0.9754, 0.9814, 0.8569], ["Ga", 0.8741, 0.4468, 0.7819], ["O", 0.0129, 0.3603, 0.9105], ["O", 0.7412, 0.971, 0.9177], ["O", 0.1555, 0.6757, 0.9102], ["O", 0.2437, 0.7168, 0.8462], ["O", 0.1682, 0.82, 0.6574], ["O", 0.1782, 0.1908, 0.7483], ["Ga", 0.1834, 0.1797, 0.6766], ["O", 0.8308, 0.1117, 0.8519], ["O", 0.4421, 0.2934, 0.9072], ["Ga", 0.6958, 0.0252, 0.8829], ["Ga", 0.5627, 0.2348, 0.7397], ["O", 0.6448, 0.7862, 0.9613], ["Ga", 0.0548, 0.5102, 0.7229], ["Ga", 0.523, 0.6743, 0.667], ["O", 0.1288, 0.8327, 0.9601], ["Ga", 0.4356, 0.282, 0.8679], ["O", 0.8354, 0.5186, 0.9086], ["Ga", 0.5401, 0.6922, 0.8817], ["Ga", 0.8526, 0.9798, 0.6726], ["Ga", 0.5363, 0.0676, 0.8319], ["Ga", 0.8762, 0.6958, 0.8157], ["O", 0.8311, 0.6576, 0.9599], ["O", 0.5812, 0.6191, 0.796], ["O", 0.655, 0.9197, 0.8028], ["O", 0.0538, 0.3622, 0.7455], ["O", 0.9847, 0.9958, 0.9606], ["Ga", 0.9898, 0.838, 0.8738], ["O", 0.6751, 0.8483, 0.8641], ["O", 0.7754, 0.515, 0.8036], ["Ga", 0.7178, 0.692, 0.72], ["O", 0.2787, 0.4925, 0.8083], ["Zr", 0.3085, 0.8396, 0.8859], ["Zr", 0.8405, 0.51, 0.678], ["Ga", 0.8586, 0.9018, 0.7683], ["Ga", 0.0204, 0.8363, 0.6799], ["Ga", 0.5637, 0.7608, 0.7794], ["O", 0.6916, 0.8113, 0.7486], ["O", 0.3365, 0.3319, 0.6971], ["O", 0.5163, 0.9779, 0.867], ["Ga", 0.6398, 0.4906, 0.7749], ["O", 0.412, 0.5754, 0.8545], ["O", 0.3663, 0.685, 0.6542], ["Ga", 0.8898, 0.2901, 0.8358], ["O", 0.2289, 0.6262, 0.7061], ["O", 0.2939, 0.9791, 0.9095], ["O", 0.0198, 0.5345, 0.9586], ["O", 0.3371, 0.1763, 0.6543], ["O", 0.1882, 0.0218, 0.6989], ["Ga", 0.9116, 0.0787, 0.9359], ["Ga", 0.9743, 0.3003, 0.671], ["O", 0.0842, 0.1462, 0.9141], ["O", 0.4406, 0.1638, 0.8404], ["Ga", 0.9816, 0.6615, 0.935]]}, "structure_after_r2scan": {"lattice_angstrom": [[9.567, 5.524, 0.0], [-9.567, 5.524, 0.0], [0.0, 0.0, 45.719]], "sites_fractional": [["Ga", 0.9991, 0.4953, 0.6115], ["Ga", 0.1678, 0.8322, 0.6155], ["Ga", 0.0067, 0.0012, 0.6127], ["Ga", 0.1666, 0.3322, 0.6143], ["Ga", 0.3379, 0.6684, 0.613], ["Ga", 0.3358, 0.1667, 0.6137], ["Ga", 0.5022, 0.4982, 0.6126], ["Ga", 0.6716, 0.8366, 0.6123], ["Ga", 0.4967, 0.9996, 0.6153], ["Ga", 0.6682, 0.3375, 0.6142], ["Ga", 0.8405, 0.6696, 0.6132], ["Ga", 0.8329, 0.1622, 0.6135], ["N", 0.1692, 0.6664, 0.6005], ["N", 0.3311, 0.9988, 0.5997], ["N", 0.171, 0.1691, 0.5997], ["N", 0.3338, 0.4996, 0.6], ["N", 0.5039, 0.8369, 0.5996], ["N", 0.5006, 0.3323, 0.5992], ["N", 0.6707, 0.6674, 0.5999], ["N", 0.8384, 0.9997, 0.5991], ["N", 0.6664, 0.1671, 0.6014], ["N", 0.8343, 0.5009, 0.5986], ["N", 0.0061, 0.8356, 0.5992], ["N", 0.0001, 0.3281, 0.5988], ["Ga", 0.1672, 0.6675, 0.5573], ["Ga", 0.3327, 0.9997, 0.5573], ["Ga", 0.1676, 0.1673, 0.5571], ["Ga", 0.3328, 0.4996, 0.5571], ["Ga", 0.5006, 0.8345, 0.557], ["Ga", 0.5, 0.3328, 0.5568], ["Ga", 0.6676, 0.6668, 0.557], ["Ga", 0.8343, 0.0002, 0.5566], ["Ga", 0.6662, 0.1667, 0.5578], ["Ga", 0.8329, 0.5, 0.5566], ["Ga", 0.0014, 0.8337, 0.5569], ["Ga", 0.0002, 0.3322, 0.5567], ["N", 0.0, 0.5, 0.5429], ["N", 0.1667, 0.8333, 0.5429], ["N", 0.0, 0.0, 0.5429], ["N", 0.1667, 0.3333, 0.5429], ["N", 0.3333, 0.6667, 0.5429], ["N", 0.3333, 0.1667, 0.5429], ["N", 0.5, 0.5, 0.5429], ["N", 0.6667, 0.8333, 0.5429], ["N", 0.5, 0.0, 0.5429], ["N", 0.6667, 0.3333, 0.5429], ["N", 0.8333, 0.6667, 0.5429], ["N", 0.8333, 0.1667, 0.5429], ["Ga", 0.0, 0.5, 0.5001], ["Ga", 0.1667, 0.8333, 0.5001], ["Ga", 0.0, 0.0, 0.5001], ["Ga", 0.1667, 0.3333, 0.5001], ["Ga", 0.3333, 0.6667, 0.5001], ["Ga", 0.3333, 0.1667, 0.5001], ["Ga", 0.5, 0.5, 0.5001], ["Ga", 0.6667, 0.8333, 0.5001], ["Ga", 0.5, 0.0, 0.5001], ["Ga", 0.6667, 0.3333, 0.5001], ["Ga", 0.8333, 0.6667, 0.5001], ["Ga", 0.8333, 0.1667, 0.5001], ["N", 0.1667, 0.6667, 0.4861], ["N", 0.3333, 1.0, 0.4861], ["N", 0.1667, 0.1667, 0.4861], ["N", 0.3333, 0.5, 0.4861], ["N", 0.5, 0.8333, 0.4861], ["N", 0.5, 0.3333, 0.4861], ["N", 0.6667, 0.6667, 0.4861], ["N", 0.8333, 1.0, 0.4861], ["N", 0.6667, 0.1667, 0.4861], ["N", 0.8333, 0.5, 0.4861], ["N", 0.0, 0.8333, 0.4861], ["N", 1.0, 0.3333, 0.4861], ["Ga", 0.1667, 0.6667, 0.4433], ["Ga", 0.3333, 1.0, 0.4433], ["Ga", 0.1667, 0.1667, 0.4433], ["Ga", 0.3333, 0.5, 0.4433], ["Ga", 0.5, 0.8333, 0.4433], ["Ga", 0.5, 0.3333, 0.4433], ["Ga", 0.6667, 0.6667, 0.4433], ["Ga", 0.8333, 1.0, 0.4433], ["Ga", 0.6667, 0.1667, 0.4433], ["Ga", 0.8333, 0.5, 0.4433], ["Ga", 0.0, 0.8333, 0.4433], ["Ga", 1.0, 0.3333, 0.4433], ["N", 0.0, 0.5, 0.4293], ["N", 0.1667, 0.8333, 0.4293], ["N", 0.0, 0.0, 0.4293], ["N", 0.1667, 0.3333, 0.4293], ["N", 0.3333, 0.6667, 0.4293], ["N", 0.3333, 0.1667, 0.4293], ["N", 0.5, 0.5, 0.4293], ["N", 0.6667, 0.8333, 0.4293], ["N", 0.5, 0.0, 0.4293], ["N", 0.6667, 0.3333, 0.4293], ["N", 0.8333, 0.6667, 0.4293], ["N", 0.8333, 0.1667, 0.4293], ["Ga", 0.0, 0.5, 0.3865], ["Ga", 0.1667, 0.8333, 0.3865], ["Ga", 0.0, 0.0, 0.3865], ["Ga", 0.1667, 0.3333, 0.3865], ["Ga", 0.3333, 0.6667, 0.3865], ["Ga", 0.3333, 0.1667, 0.3865], ["Ga", 0.5, 0.5, 0.3865], ["Ga", 0.6667, 0.8333, 0.3865], ["Ga", 0.5, 0.0, 0.3865], ["Ga", 0.6667, 0.3333, 0.3865], ["Ga", 0.8333, 0.6667, 0.3865], ["Ga", 0.8333, 0.1667, 0.3865], ["N", 0.1667, 0.6667, 0.3725], ["N", 0.3333, 1.0, 0.3725], ["N", 0.1667, 0.1667, 0.3725], ["N", 0.3333, 0.5, 0.3725], ["N", 0.5, 0.8333, 0.3725], ["N", 0.5, 0.3333, 0.3725], ["N", 0.6667, 0.6667, 0.3725], ["N", 0.8333, 1.0, 0.3725], ["N", 0.6667, 0.1667, 0.3725], ["N", 0.8333, 0.5, 0.3725], ["N", 0.0, 0.8333, 0.3725], ["N", 1.0, 0.3333, 0.3725], ["H", 0.3333, 1.0, 0.3502], ["H", 0.1667, 0.1667, 0.3502], ["H", 0.3333, 0.5, 0.3502], ["H", 0.5, 0.8333, 0.3502], ["H", 0.6667, 0.6667, 0.3502], ["H", 0.6667, 0.1667, 0.3502], ["H", 0.8333, 0.5, 0.3502], ["H", 0.0, 0.8333, 0.3502], ["H", 1.0, 0.3333, 0.3502], ["Ga", 0.9962, 0.5026, 0.9987], ["Ga", 0.1609, 0.8316, 0.999], ["Ga", 0.9951, 0.9994, 0.0002], ["Ga", 0.1658, 0.3372, 0.0007], ["Ga", 0.3321, 0.6668, 0.0005], ["Ga", 0.3282, 0.1668, 0.0003], ["Ga", 0.4993, 0.4996, 0.0019], ["Ga", 0.6643, 0.8301, 0.0015], ["Ga", 0.5014, 0.9997, 0.9999], ["Ga", 0.6637, 0.3299, 0.999], ["Ga", 0.8327, 0.6664, 0.0005], ["Ga", 0.8339, 0.1676, 0.001], ["N", 0.1648, 0.6678, 0.0135], ["N", 0.3319, 0.9993, 0.0122], ["N", 0.1619, 0.1676, 0.0144], ["N", 0.3345, 0.5026, 0.0149], ["N", 0.4984, 0.8329, 0.0144], ["N", 0.497, 0.3308, 0.014], ["N", 0.6668, 0.6653, 0.0148], ["N", 0.8293, 0.9983, 0.0144], ["N", 0.6657, 0.1645, 0.0146], ["N", 0.8302, 0.4986, 0.0136], ["N", 0.9972, 0.8339, 0.0144], ["N", 0.999, 0.3377, 0.0138], ["Ga", 0.1661, 0.6668, 0.0564], ["Ga", 0.3331, 0.9997, 0.0561], ["Ga", 0.1659, 0.1669, 0.0568], ["Ga", 0.3335, 0.5005, 0.0572], ["Ga", 0.4997, 0.8334, 0.0569], ["Ga", 0.4999, 0.3327, 0.0567], ["Ga", 0.6672, 0.6665, 0.0573], ["Ga", 0.8331, 0.9999, 0.0569], ["Ga", 0.6665, 0.1665, 0.0568], ["Ga", 0.833, 0.4995, 0.0564], ["Ga", 0.9996, 0.8335, 0.0568], ["Ga", 0.0001, 0.3345, 0.0566], ["N", 0.0, 0.5, 0.0708], ["N", 0.1667, 0.8333, 0.0708], ["N", 0.0, 0.0, 0.0708], ["N", 0.1667, 0.3333, 0.0708], ["N", 0.3333, 0.6667, 0.0708], ["N", 0.3333, 0.1667, 0.0708], ["N", 0.5, 0.5, 0.0708], ["N", 0.6667, 0.8333, 0.0708], ["N", 0.5, 0.0, 0.0708], ["N", 0.6667, 0.3333, 0.0708], ["N", 0.8333, 0.6667, 0.0708], ["N", 0.8333, 0.1667, 0.0708], ["Ga", 0.0, 0.5, 0.1136], ["Ga", 0.1667, 0.8333, 0.1136], ["Ga", 0.0, 0.0, 0.1136], ["Ga", 0.1667, 0.3333, 0.1136], ["Ga", 0.3333, 0.6667, 0.1136], ["Ga", 0.3333, 0.1667, 0.1136], ["Ga", 0.5, 0.5, 0.1136], ["Ga", 0.6667, 0.8333, 0.1136], ["Ga", 0.5, 0.0, 0.1136], ["Ga", 0.6667, 0.3333, 0.1136], ["Ga", 0.8333, 0.6667, 0.1136], ["Ga", 0.8333, 0.1667, 0.1136], ["N", 0.1667, 0.6667, 0.1276], ["N", 0.3333, 1.0, 0.1276], ["N", 0.1667, 0.1667, 0.1276], ["N", 0.3333, 0.5, 0.1276], ["N", 0.5, 0.8333, 0.1276], ["N", 0.5, 0.3333, 0.1276], ["N", 0.6667, 0.6667, 0.1276], ["N", 0.8333, 1.0, 0.1276], ["N", 0.6667, 0.1667, 0.1276], ["N", 0.8333, 0.5, 0.1276], ["N", 0.0, 0.8333, 0.1276], ["N", 1.0, 0.3333, 0.1276], ["Ga", 0.1667, 0.6667, 0.1704], ["Ga", 0.3333, 1.0, 0.1704], ["Ga", 0.1667, 0.1667, 0.1704], ["Ga", 0.3333, 0.5, 0.1704], ["Ga", 0.5, 0.8333, 0.1704], ["Ga", 0.5, 0.3333, 0.1704], ["Ga", 0.6667, 0.6667, 0.1704], ["Ga", 0.8333, 1.0, 0.1704], ["Ga", 0.6667, 0.1667, 0.1704], ["Ga", 0.8333, 0.5, 0.1704], ["Ga", 0.0, 0.8333, 0.1704], ["Ga", 1.0, 0.3333, 0.1704], ["N", 0.0, 0.5, 0.1844], ["N", 0.1667, 0.8333, 0.1844], ["N", 0.0, 0.0, 0.1844], ["N", 0.1667, 0.3333, 0.1844], ["N", 0.3333, 0.6667, 0.1844], ["N", 0.3333, 0.1667, 0.1844], ["N", 0.5, 0.5, 0.1844], ["N", 0.6667, 0.8333, 0.1844], ["N", 0.5, 0.0, 0.1844], ["N", 0.6667, 0.3333, 0.1844], ["N", 0.8333, 0.6667, 0.1844], ["N", 0.8333, 0.1667, 0.1844], ["Ga", 0.0, 0.5, 0.2272], ["Ga", 0.1667, 0.8333, 0.2272], ["Ga", 0.0, 0.0, 0.2272], ["Ga", 0.1667, 0.3333, 0.2272], ["Ga", 0.3333, 0.6667, 0.2272], ["Ga", 0.3333, 0.1667, 0.2272], ["Ga", 0.5, 0.5, 0.2272], ["Ga", 0.6667, 0.8333, 0.2272], ["Ga", 0.5, 0.0, 0.2272], ["Ga", 0.6667, 0.3333, 0.2272], ["Ga", 0.8333, 0.6667, 0.2272], ["Ga", 0.8333, 0.1667, 0.2272], ["N", 0.1667, 0.6667, 0.2412], ["N", 0.3333, 1.0, 0.2412], ["N", 0.1667, 0.1667, 0.2412], ["N", 0.3333, 0.5, 0.2412], ["N", 0.5, 0.8333, 0.2412], ["N", 0.5, 0.3333, 0.2412], ["N", 0.6667, 0.6667, 0.2412], ["N", 0.8333, 1.0, 0.2412], ["N", 0.6667, 0.1667, 0.2412], ["N", 0.8333, 0.5, 0.2412], ["N", 0.0, 0.8333, 0.2412], ["N", 1.0, 0.3333, 0.2412], ["H", 0.3333, 1.0, 0.2635], ["H", 0.1667, 0.1667, 0.2635], ["H", 0.3333, 0.5, 0.2635], ["H", 0.5, 0.8333, 0.2635], ["H", 0.6667, 0.6667, 0.2635], ["H", 0.6667, 0.1667, 0.2635], ["H", 0.8333, 0.5, 0.2635], ["H", 0.0, 0.8333, 0.2635], ["H", 1.0, 0.3333, 0.2635], ["Ga", 0.3736, 0.6263, 0.728], ["Ga", 0.445, 0.507, 0.8227], ["Ga", 0.7436, 0.5161, 0.871], ["O", 0.0749, 0.3875, 0.8561], ["O", 0.7948, 0.6539, 0.7538], ["O", 0.373, 0.1614, 0.7575], ["O", 0.4092, 0.7586, 0.7581], ["O", 0.2378, 0.2541, 0.8601], ["O", 0.5709, 0.468, 0.8556], ["O", 0.2916, 0.1668, 0.9603], ["O", 0.6274, 0.6345, 0.9051], ["O", 0.5016, 0.5104, 0.6529], ["O", 0.5519, 0.0593, 0.7522], ["Ga", 0.3648, 0.1731, 0.7997], ["Ga", 0.3922, 0.0696, 0.681], ["Ga", 0.5081, 0.8254, 0.9431], ["Ga", 0.1244, 0.3022, 0.8863], ["O", 0.2751, 0.4504, 0.9081], ["O", 0.9991, 0.9143, 0.7502], ["O", 0.991, 0.1603, 0.6976], ["Ga", 0.7076, 0.1182, 0.7769], ["O", 0.6876, 0.5373, 0.6974], ["Ga", 0.3802, 0.9048, 0.746], ["Zr", 0.3443, 0.351, 0.9367], ["Ga", 0.8552, 0.3691, 0.8986], ["O", 0.6538, 0.3001, 0.9603], ["O", 0.7014, 0.1927, 0.9048], ["O", 0.4455, 0.3703, 0.7994], ["Ga", 0.1591, 0.4416, 0.7783], ["O", 0.3775, 0.9799, 0.805], ["O", 0.3388, 0.6806, 0.9598], ["O", 0.507, 0.4969, 0.9608], ["O", 0.0399, 0.7539, 0.7991], ["O", 0.4519, 0.9805, 0.654], ["Ga", 0.202, 0.8536, 0.8192], ["Ga", 0.3058, 0.79, 0.6755], ["Ga", 0.7899, 0.9515, 0.8334], ["O", 0.0186, 0.9997, 0.6538], ["O", 0.0139, 0.5815, 0.7576], ["O", 0.9773, 0.3926, 0.8015], ["O", 0.1619, 0.9143, 0.8561], ["Ga", 0.6759, 0.1641, 0.9443], ["O", 0.1884, 0.377, 0.9614], ["O", 0.4502, 0.7823, 0.9047], ["O", 0.1767, 0.0712, 0.8052], ["O", 0.8717, 0.1051, 0.7639], ["Ga", 0.2227, 0.5554, 0.8438], ["O", 0.8166, 0.3944, 0.8599], ["O", 0.6811, 0.8397, 0.6533], ["O", 0.1434, 0.3103, 0.6549], ["O", 0.8382, 0.1696, 0.9606], ["Ga", 0.0042, 0.7448, 0.7527], ["Ga", 0.0109, 0.2044, 0.7366], ["O", 0.3755, 0.9195, 0.7053], ["O", 0.7439, 0.2996, 0.7581], ["O", 0.9883, 0.8227, 0.9119], ["O", 0.9924, 0.6825, 0.7063], ["O", 0.8477, 0.8632, 0.8056], ["O", 0.5303, 0.9906, 0.959], ["O", 0.2047, 0.8767, 0.7517], ["O", 0.5504, 0.4068, 0.7453], ["O", 0.693, 0.1975, 0.813], ["Ga", 0.5212, 0.3849, 0.6808], ["O", 0.3318, 0.4847, 0.7536], ["O", 0.9693, 0.4542, 0.6502], ["O", 0.8548, 0.6865, 0.8531], ["O", 0.6653, 0.3763, 0.6535], ["O", 0.5305, 0.6674, 0.7067], ["Zr", 0.1682, 0.5271, 0.9337], ["Ga", 0.6659, 0.6524, 0.9432], ["Ga", 0.1433, 0.0798, 0.843], ["Zr", 0.152, 0.9985, 0.9341], ["O", 0.8592, 0.8474, 0.6967], ["O", 0.9157, 0.3908, 0.7004], ["Ga", 0.3558, 0.3364, 0.7412], ["O", 0.8391, 0.1365, 0.6539], ["Ga", 0.1866, 0.0348, 0.7416], ["O", 0.5243, 0.2273, 0.701], ["O", 0.8917, 0.6827, 0.6521], ["O", 0.9624, 0.9857, 0.8569], ["Ga", 0.8685, 0.4478, 0.7801], ["O", 0.0033, 0.3541, 0.9117], ["O", 0.7481, 0.9816, 0.9159], ["O", 0.1586, 0.6751, 0.9085], ["O", 0.2347, 0.7281, 0.8449], ["O", 0.1695, 0.8225, 0.657], ["O", 0.1667, 0.1964, 0.7478], ["Ga", 0.1903, 0.1879, 0.6776], ["O", 0.8256, 0.1242, 0.8519], ["O", 0.4216, 0.2893, 0.9065], ["Ga", 0.6884, 0.0292, 0.8825], ["Ga", 0.5649, 0.2364, 0.7408], ["O", 0.6385, 0.7909, 0.9612], ["Ga", 0.0547, 0.5354, 0.7216], ["Ga", 0.525, 0.6769, 0.6672], ["O", 0.1229, 0.8337, 0.9595], ["Ga", 0.4261, 0.2965, 0.8675], ["O", 0.8366, 0.5251, 0.9074], ["Ga", 0.5388, 0.7001, 0.8821], ["Ga", 0.8555, 0.9851, 0.6726], ["Ga", 0.5255, 0.0791, 0.8319], ["Ga", 0.8683, 0.7075, 0.8128], ["O", 0.8212, 0.6596, 0.9596], ["O", 0.5773, 0.639, 0.797], ["O", 0.6586, 0.9468, 0.8005], ["O", 0.0654, 0.3876, 0.7443], ["O", 0.9829, 0.9998, 0.9601], ["Ga", 0.9773, 0.8415, 0.8733], ["O", 0.6625, 0.8558, 0.8619], ["O", 0.7691, 0.5178, 0.8016], ["Ga", 0.7218, 0.7, 0.7201], ["O", 0.2724, 0.5078, 0.8088], ["Zr", 0.3061, 0.8448, 0.8853], ["Zr", 0.8411, 0.5125, 0.6774], ["Ga", 0.8598, 0.9286, 0.7674], ["Ga", 0.0229, 0.8398, 0.6798], ["Ga", 0.5686, 0.7856, 0.7784], ["O", 0.6937, 0.823, 0.7479], ["O", 0.3443, 0.333, 0.6999], ["O", 0.5094, 0.988, 0.8664], ["Ga", 0.6295, 0.5169, 0.7772], ["O", 0.4026, 0.585, 0.8552], ["O", 0.3688, 0.6876, 0.6538], ["Ga", 0.8775, 0.2991, 0.8355], ["O", 0.2348, 0.6326, 0.7063], ["O", 0.2892, 0.9812, 0.909], ["O", 0.0114, 0.5379, 0.9581], ["O", 0.3406, 0.1807, 0.6547], ["O", 0.1857, 0.0264, 0.6989], ["Ga", 0.9134, 0.0866, 0.9353], ["Ga", 0.9775, 0.3051, 0.6713], ["O", 0.0878, 0.1535, 0.9139], ["O", 0.4328, 0.1792, 0.84], ["Ga", 0.9684, 0.6647, 0.9353]]}, "definitions": "The barrier for holes is the channel's valence edge less the insulator's, and that for electrons is the insulator's conduction edge less the channel's. By our own rule, the glass's valence edge passes over one filled level for every 20 anions, which in oxides usually puts it 0.2 to 0.7 eV under the highest, and with nitrogen can put it further. Its conduction edge passes over up to as many empty levels that are spread over fewer than ten atoms.", "run_times": ["r²SCAN and HSE06 on the channel's crystal (4 atoms): 11 s on 16 vCPUs (Intel Xeon).", "melt, quench and vibrations of the glass with PET-MAD, 6 runs (120 atoms): 2,066 to 2,532 s each on 4 vCPUs (AMD EPYC).", "r²SCAN relaxation of the glass in the DFT code, 6 runs (120 atoms): 149 to 357 s each on 16 vCPUs (AMD EPYC, Intel Xeon).", "levels of the glass in the DFT code, once with HSE06 and twice with dielectric-dependent PBE0, 6 runs (120 atoms): 392 to 522 s each on 16 vCPUs (AMD EPYC).", "melt and quench of the insulator on the channel with PET-MAD, 10 runs (302 atoms): 672 to 1,712 s each on 16 vCPUs (AMD EPYC, Intel Xeon).", "r²SCAN relaxation of the stack in the DFT code, 10 runs (392 atoms): 501 to 962 s each on 16 vCPUs (Intel Xeon)."]}